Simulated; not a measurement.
{"formula": "Ca4LaO(BO3)3", "space_group": "Cm", "property": "the elastic constants, and the bulk, shear and Young's moduli, in a hybrid", "method": {"name": "small strains in a hybrid, starting from the crystal as relaxed in B3LYP", "program": "dft", "run_in": "B3LYP", "as_run": ["The DFT code strained the relaxed crystal in B3LYP. Its stresses are corrected for a coarse k-mesh by runs of r²SCAN."], "in_general": "The crystal is strained slightly along each independent direction, in the hybrid that relaxed it and its own magnetic order. Each cell's atoms are relaxed on a coarse k-mesh, and r²SCAN's change of stress on a fine one corrects for that, except in a magnetic or correlated insulator, or where a strain nearly closes r²SCAN's gap. The moduli are Hill's means at 0 K. The DFT code relaxes the crystal and each strained cell's atoms, and gives the stresses. Our own scripts combine them and fit the constants."}, "notes": ["The DFT code strained the relaxed crystal in B3LYP. Its stresses are corrected for a coarse k-mesh by runs of r²SCAN."], "values": {"bulk_modulus_in_GPa": 96, "shear_modulus_in_GPa": 42, "Young's_modulus_in_GPa": 109}, "structure": {"cell": {"a": 8.213, "b": 16.228, "c": 3.655, "beta": 101.41}, "sites": [["Ca", "4b", 0, 0.1145, 0], ["Ca", "4b", 0.1288, 0.3197, 0.3382], ["La", "2a", 0.3545, 0, 0.669], ["B", "2a", 0.7412, 0, 0.3763], ["B", "4b", 0.3103, 0.1969, 0.7538], ["O", "2a", 0.1753, 0, 0.0851], ["O", "2a", 0.5694, 0, 0.284], ["O", "4b", 0.1588, 0.17, 0.5572], ["O", "4b", 0.319, 0.2718, 0.9322], ["O", "4b", 0.325, 0.4261, 0.4222], ["O", "4b", 0.4513, 0.1493, 0.7652]], "relaxed_in": "B3LYP", "starting_structure": "a measured one from the Crystallography Open Database"}, "notes_on_the_results": {"notes": ["Elastic constants in GPa (atoms relaxed under strains of about 1%, x along a and y in the plane of a and b): C₁₁ = 158, C₁₂ = 61.4, C₁₃ = 74.0, C₂₂ = 159, C₂₃ = 60.2, C₃₃ = 156, C₄₄ = 34.6, C₅₅ = 41.5, C₆₆ = 43.3, C₁₅ = 1.8, C₂₅ = 3.6, C₃₅ = 5.9, C₄₆ = 7.7.", "A polycrystal, by Hill's mean: bulk modulus 95.8 GPa, shear modulus 41.6 GPa, Young's modulus 109 GPa, Poisson's ratio 0.31.", "Held at the hybrid's lattice and not its own, and with its atoms relaxed, r²SCAN gives a bulk modulus of 90.6 GPa and a shear modulus of 40.1 GPa."]}, "run_times": {"this_calculation": ["r²SCAN relaxation in a fixed cell for the elastic constants, 9 runs (18 atoms, 81 k-points): from 14 s (6 steps) to 54 s (7 steps) on 16 vCPUs, summing to 3.8 min.", "B3LYP relaxation in a fixed cell for the elastic constants, 8 runs (18 atoms, 15 k-points): from 13 s to 70 s (both of those: 3 steps) on 16 vCPUs, summing to 4.0 min.", "r²SCAN single point for the elastic constants, 12 runs (18 atoms): from 15 s (15 k-points) to 37 s (81 k-points) on 4 vCPUs (Intel Xeon), summing to 4.4 min.", "r²SCAN single point for the elastic constants, 4 runs (18 atoms, 81 k-points): 6 to 7 s each on 16 vCPUs (AMD EPYC), summing to 26 s.", "Together these used 2.5 vCPU-hours."]}}